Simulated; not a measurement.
{"formula": "GaN", "crystal": "GaN", "space_group": "P6_3mc", "property": "how much a point defect lowers the lattice thermal conductivity", "of": {"defect": "Zn on Ga's site", "site": "2b (0.3333, 0.6667, 0)", "charge": -1, "unpaired_electrons": 0, "guest's_distance_from_that_site_in_r²SCAN_Å": 0.01, "masses_amu": {"Zn": 65.4, "Ga": 69.7}, "1e20_per_cm3_as_percent_of_the_atoms": 0.11}, "series": ["Defects on Ga's site in GaN, at a charge of −1, as scatterers of heat", "Zn on Ga's site in GaN, at each charge, as a scatterer of heat", "Zn on Ga's site in different crystals, at a charge of −1, as a scatterer of heat"], "method": {"programs": "VASP 6.6.1 for the forces, phono3py 4.13 for three-phonon scattering and the Boltzmann equation, FourPhonon 1.3 for four-phonon scattering, and our own scripts for the sum over the three lowest branches, isotope scattering (by Tamura's formula), relaxations, force constants and T-matrix", "steps": ["The defect's spin and starting structure were taken from a separate search of ours in VASP, among several structures. By that search's energies in r²SCAN, set against HSE06's band edges, this is its stable charge for Fermi levels from 0.57 to 3.21 eV above the valence-band top, in a gap of 3.21 eV.", "It was relaxed in r²SCAN in supercells of 72 and 192 sites, and from r²SCAN's structure in HSE06 and in PBEsol in 72, each at that method's own lattice constants, in a uniform background charge. Since one k-point can distort a defect in the small supercell, r²SCAN relaxed it there with 3 symmetric ones, and the force that one alone then leaves was taken out of the other two methods' relaxations. Its distances and stretching constants are given for the large supercell in r²SCAN, and for the small one in the other two.", "In each of those, force constants were calculated for the guest and its first neighbours, and for any far-moved or spin-bearing atoms and their neighbours, by moves of ±0.02 Å, with symmetry used for equivalent atoms. In r²SCAN's small supercell that was done for the nearest 18 atoms, out to about the second neighbours, and every method takes the outer ones' part from there. HSE06 and PBEsol take the change from the small supercell to the large one from r²SCAN. Further out, to about 9 Å, the change in the force constants comes from the defect's strain and the pure crystal's third-order constants.", "Each phonon's rate of scattering is the T-matrix's, which holds to all orders for one defect in an endless crystal (after Mingo and others, 2010). It's averaged over the defect's orientations, multiplied by the concentration, and added to the phonon's other rates. A rate that is given for a frequency is a weighted mean over the phonons within about 12% of it, each scaled to it as the fourth power (or within about 20% and as the square, for the pure crystal's). So near a sharp resonance it can be far from the rate at that very frequency. Mass and bonds interfere, so their separate parts don't add up to the whole. A resonance here is a frequency at which one scattering channel's phase shift rises through an odd multiple of π/2, where that channel scatters as strongly as it can. It may be sharp or very broad, and is counted only if the shift goes on by at least 0.1π before it falls back. The shifts are found with the crystal's spectrum smoothed over about 0.2% of its highest frequency, so a resonance that needs a sharper feature of that spectrum, such as a flat band's edge, isn't counted. In 200 tests on coarser grids of frequencies and wavevectors, 96% gave the same result within 3%. In the others the lowest resonance moved by up to 60%, or was found on only one grid.", "The pure crystal was relaxed in each method, at 0 K and with no thermal expansion. HSE06's was relaxed in r²SCAN with the hybrid's change in the forces and stress added, as found in a supercell of 72 atoms.", "Its harmonic force constants come from moving each atom by ±0.02 Å, in r²SCAN in a supercell of 192 atoms. HSE06's and PBEsol's are those, plus the method's own difference from r²SCAN in 72 atoms. Each supercell has one k-point, away from Γ, and a cutoff of 420 eV. The dipoles' long-range part has VASP's Born charges in PBEsol, and the electronic permittivity in r²SCAN from our DFT code. It's multiplied by 1.05 in HSE06 and 0.91 in PBEsol, as fitted to their distant force constants.", "Its third- and fourth-order constants were fitted to the forces in small, randomly shaken supercells, in r²SCAN and in PBEsol. HSE06 has no fit of its own. It takes r²SCAN's, with the third order multiplied by 0.99, the ratio of the two methods' cubic forces in one shaken supercell.", "The conductivity is the lattice's alone, with three-phonon, four-phonon and natural isotope scattering, and is a mean over directions unless one is named. Relaxation times were summed over a mesh of 10,935 wavevectors, except in the three lowest branches, which our own script summed over 6,000 distinct ones that crowd towards Γ. There the three- and four-phonon rates are interpolated, with the three-phonon ones near Γ calculated on meshes two and four times as fine. For longer waves than were calculated, both are taken to fall as the square of the frequency. What the full solution of the Boltzmann equation adds to the relaxation times' result was taken from a mesh of 2,025 wavevectors, and the tunnelling between branches was added."], "known_error": "This method missed our pass mark against measurements at 300 K. For 11 impurities that give few free carriers, r²SCAN's added thermal resistivity is typically off by a factor of 1.6, either way, where the mark was 1.5. The worst three are off by 2.5 to 3, and the conductivity itself typically by 22%. Of 21 pairs of their samples that differ clearly, 15 are in the right order. A twelfth impurity gave no result. It's much worse for dopants that give free carriers. For five in Si, 3C-SiC and GaN, the measured added resistivity is typically four times r²SCAN's, and can be far more, probably because the carriers' own scattering is left out. So these values aren't those of a crystal with that many free carriers. The change in the force constants is cut off beyond the nearest atoms, in every method alike. Against r²SCAN's own forces for a frozen sound wave, on ten dopants, that put the bonds' part of the scattering off by about 10% in the middle of the acoustic band, and by a typical factor of 1.5 (2.7 at worst) at the lowest frequencies tested, either way. Against published calculations of 12 defects, r²SCAN's added resistivity is within 40% for nine. For three shallow dopants it's about two to four times smaller than theirs, which we haven't explained."}, "results": {"r²SCAN": {"mean_conductivity_at_300_K_without_free_carriers_W_per_m_K": {"pure": 236, "1e17 per cm³": 236, "1e18 per cm³": 235, "1e19 per cm³": 228, "1e20 per cm³": 184, "1e21 per cm³": 101}, "defects_per_cm3_that_lower_it_by": {"a tenth": 3.3e+19, "half": 6.2e+20}, "with_1e20_defects_per_cm3": {"fall_at_300_K_percent": 22, "added_thermal_resistivity_at_300_K_m_K_per_kW": 1.2, "conductivity_at_300_K_with_part_of_the_scattering_W_per_m_K": {"the change of mass alone": 234, "the change of the bonds alone": 178}, "other_conductivities_W_per_m_K": {"across c, at 300 K": {"pure": 234, "with_defects": 182}, "along c, at 300 K": {"pure": 241, "with_defects": 188}, "at 200 K": {"pure": 388, "with_defects": 294}, "at 400 K": {"pure": 169, "with_defects": 135}, "at 600 K": {"pure": 106, "with_defects": 89.5}, "with boundaries that limit free paths to 20 nm, at 300 K": {"pure": 21.3, "with_defects": 18.9}, "with boundaries that limit free paths to 100 nm, at 300 K": {"pure": 61.5, "with_defects": 48.9}, "with boundaries that limit free paths to 1000 nm, at 300 K": {"pure": 147, "with_defects": 109}}, "below_which_half_of_the_heat_is_carried_by_relaxation_times_at_300_K": {"frequency_THz": {"pure": 3.5}, "free_path_nm": {"pure": 350}}, "mean_scattering_rates_of_phonons_at_300_K_per_ns": {"1 THz": {"by_the_defects": 0.012, "by_their_mass_alone": 0.00018, "by_their_bonds_alone": 0.012, "in_the_pure_crystal": 1.3}, "1.5 THz": {"by_the_defects": 0.062, "by_their_mass_alone": 0.00093, "by_their_bonds_alone": 0.063, "in_the_pure_crystal": 2.2}, "2 THz": {"by_the_defects": 0.2, "by_their_mass_alone": 0.0031, "by_their_bonds_alone": 0.21, "in_the_pure_crystal": 3.9}, "3 THz": {"by_the_defects": 1.2, "by_their_mass_alone": 0.019, "by_their_bonds_alone": 1.5, "in_the_pure_crystal": 12}, "4 THz": {"by_the_defects": 11, "by_their_mass_alone": 0.11, "by_their_bonds_alone": 17, "in_the_pure_crystal": 30}, "6 THz": {"by_the_defects": 25, "by_their_mass_alone": 0.59, "by_their_bonds_alone": 28, "in_the_pure_crystal": 27}}}, "lowest_resonance": "none up to 8 THz, below which over 90% of the pure crystal's heat is carried", "the_guest's_neighbours": [{"to": "3 N", "distance_Å": 2.02, "stretching_constant_eV_per_Å2": 5.3}, {"to": "1 N", "distance_Å": 2.02, "stretching_constant_eV_per_Å2": 4.9}], "Ga's_neighbours_in_the_pure_crystal": [{"to": "4 N", "distance_Å": 1.95, "stretching_constant_eV_per_Å2": 8.2}], "principal_stiffnesses_against_moving_that_atom_alone_eV_per_Å2": {"Zn": [11.1, 11.4, 11.4], "Ga in the pure crystal": [18.7, 19.2, 19.2]}}, "HSE06": {"mean_conductivity_at_300_K_without_free_carriers_W_per_m_K": {"pure": 234, "1e17 per cm³": 234, "1e18 per cm³": 234, "1e19 per cm³": 227, "1e20 per cm³": 186, "1e21 per cm³": 105}, "defects_per_cm3_that_lower_it_by": {"a tenth": 3.6e+19, "half": 7e+20}, "with_1e20_defects_per_cm3": {"fall_at_300_K_percent": 21, "added_thermal_resistivity_at_300_K_m_K_per_kW": 1.1, "conductivity_at_300_K_with_part_of_the_scattering_W_per_m_K": {"the change of mass alone": 233, "the change of the bonds alone": 180}, "other_conductivities_W_per_m_K": {"across c, at 300 K": {"pure": 235, "with_defects": 185}, "along c, at 300 K": {"pure": 234, "with_defects": 187}, "at 200 K": {"pure": 390, "with_defects": 300}, "at 400 K": {"pure": 167, "with_defects": 136}, "at 600 K": {"pure": 104, "with_defects": 89.2}, "with boundaries that limit free paths to 20 nm, at 300 K": {"pure": 21.5, "with_defects": 19.1}, "with boundaries that limit free paths to 100 nm, at 300 K": {"pure": 60.9, "with_defects": 49.0}, "with boundaries that limit free paths to 1000 nm, at 300 K": {"pure": 144, "with_defects": 108}}, "below_which_half_of_the_heat_is_carried_by_relaxation_times_at_300_K": {"frequency_THz": {"pure": 3.4}, "free_path_nm": {"pure": 370}}, "mean_scattering_rates_of_phonons_at_300_K_per_ns": {"1 THz": {"by_the_defects": 0.012, "by_their_mass_alone": 0.00017, "by_their_bonds_alone": 0.012, "in_the_pure_crystal": 1.2}, "1.5 THz": {"by_the_defects": 0.058, "by_their_mass_alone": 0.00088, "by_their_bonds_alone": 0.06, "in_the_pure_crystal": 2.1}, "2 THz": {"by_the_defects": 0.18, "by_their_mass_alone": 0.0029, "by_their_bonds_alone": 0.19, "in_the_pure_crystal": 3.9}, "3 THz": {"by_the_defects": 1.1, "by_their_mass_alone": 0.018, "by_their_bonds_alone": 1.4, "in_the_pure_crystal": 12}, "4 THz": {"by_the_defects": 8.9, "by_their_mass_alone": 0.095, "by_their_bonds_alone": 14, "in_the_pure_crystal": 30}, "6 THz": {"by_the_defects": 24, "by_their_mass_alone": 0.59, "by_their_bonds_alone": 28, "in_the_pure_crystal": 29}}}, "lowest_resonance": "none up to 8 THz, below which over 90% of the pure crystal's heat is carried", "the_guest's_neighbours": [{"to": "3 N", "distance_Å": 2.02, "stretching_constant_eV_per_Å2": 5.4}, {"to": "1 N", "distance_Å": 2.03, "stretching_constant_eV_per_Å2": 4.9}], "Ga's_neighbours_in_the_pure_crystal": [{"to": "3 N", "distance_Å": 1.94, "stretching_constant_eV_per_Å2": 8.1}, {"to": "1 N", "distance_Å": 1.95, "stretching_constant_eV_per_Å2": 7.6}], "principal_stiffnesses_against_moving_that_atom_alone_eV_per_Å2": {"Zn": [11.3, 11.6, 11.6], "Ga in the pure crystal": [18.4, 19.4, 19.4]}}, "PBEsol": {"mean_conductivity_at_300_K_without_free_carriers_W_per_m_K": {"pure": 221, "1e17 per cm³": 221, "1e18 per cm³": 220, "1e19 per cm³": 214, "1e20 per cm³": 175, "1e21 per cm³": 98.0}, "defects_per_cm3_that_lower_it_by": {"a tenth": 3.6e+19, "half": 6.8e+20}, "with_1e20_defects_per_cm3": {"fall_at_300_K_percent": 21, "added_thermal_resistivity_at_300_K_m_K_per_kW": 1.2, "conductivity_at_300_K_with_part_of_the_scattering_W_per_m_K": {"the change of mass alone": 219, "the change of the bonds alone": 169}, "other_conductivities_W_per_m_K": {"across c, at 300 K": {"pure": 220, "with_defects": 173}, "along c, at 300 K": {"pure": 223, "with_defects": 178}, "at 200 K": {"pure": 367, "with_defects": 282}, "at 400 K": {"pure": 157, "with_defects": 128}, "at 600 K": {"pure": 97.0, "with_defects": 83.6}, "with boundaries that limit free paths to 20 nm, at 300 K": {"pure": 20.6, "with_defects": 18.4}, "with boundaries that limit free paths to 100 nm, at 300 K": {"pure": 58.6, "with_defects": 47.4}, "with boundaries that limit free paths to 1000 nm, at 300 K": {"pure": 138, "with_defects": 104}}, "below_which_half_of_the_heat_is_carried_by_relaxation_times_at_300_K": {"frequency_THz": {"pure": 3.4}, "free_path_nm": {"pure": 350}}, "mean_scattering_rates_of_phonons_at_300_K_per_ns": {"1 THz": {"by_the_defects": 0.014, "by_their_mass_alone": 0.00019, "by_their_bonds_alone": 0.014, "in_the_pure_crystal": 1.3}, "1.5 THz": {"by_the_defects": 0.067, "by_their_mass_alone": 0.001, "by_their_bonds_alone": 0.069, "in_the_pure_crystal": 2.4}, "2 THz": {"by_the_defects": 0.21, "by_their_mass_alone": 0.0034, "by_their_bonds_alone": 0.23, "in_the_pure_crystal": 4.1}, "3 THz": {"by_the_defects": 1.4, "by_their_mass_alone": 0.021, "by_their_bonds_alone": 1.7, "in_the_pure_crystal": 13}, "4 THz": {"by_the_defects": 13, "by_their_mass_alone": 0.13, "by_their_bonds_alone": 20, "in_the_pure_crystal": 33}, "6 THz": {"by_the_defects": 23, "by_their_mass_alone": 0.57, "by_their_bonds_alone": 27, "in_the_pure_crystal": 29}}}, "lowest_resonance": "none up to 7.8 THz, below which over 90% of the pure crystal's heat is carried", "the_guest's_neighbours": [{"to": "4 N", "distance_Å": 2.01, "stretching_constant_eV_per_Å2": 5.3}], "Ga's_neighbours_in_the_pure_crystal": [{"to": "4 N", "distance_Å": 1.95, "stretching_constant_eV_per_Å2": 7.9}], "principal_stiffnesses_against_moving_that_atom_alone_eV_per_Å2": {"Zn": [11.1, 11.1, 11.1], "Ga in the pure crystal": [17.7, 18.4, 18.4]}}}, "agreement": "At 300 K, 1e20 of these defects per cm³ lower the mean conductivity by 22% in r²SCAN, 21% in HSE06 and 21% in PBEsol. So the methods agree closely on the added resistivity, whose largest value is 1.08 times the smallest. Beside that of the Ga that it replaces, the guest's mean stiffness is 41% lower in r²SCAN, 39% lower in HSE06 and 39% lower in PBEsol. In every method the change of the bonds alone scatters more than that of mass. None of them has a resonance in the range that was searched.", "structure": {"host": {"cell_in_Å": {"r²SCAN": {"a": 3.189, "c": 5.193}, "HSE06": {"a": 3.184, "c": 5.18}, "PBEsol": {"a": 3.181, "c": 5.182}}, "sites_in_r²SCAN": [["Ga", "2b", 0.3333, 0.6667, 0.0], ["N", "2b", 0.3333, 0.6667, 0.3768]], "starting_structure": "a calculated one from the Materials Project"}, "the_guest's_place_in_r²SCAN_as_fractions_of_the_cell": [0.334, 0.667, 0.001], "nearby_atoms_in_r²SCAN_in_Å_from_the_guest_with_x_along_a_and_y_in_the_plane_of_a_and_b": [["Zn", 0.0, 0.0, 0.0], ["N", 0.0, 0.0, 2.02], ["N", 1.65, -0.95, -0.67], ["N", 0.0, 1.91, -0.67], ["N", -1.65, -0.95, -0.67], ["Ga", 1.58, -0.91, 2.59], ["Ga", 0.0, 1.83, 2.59], ["Ga", 1.59, -0.92, -2.59], ["Ga", 0.0, 1.84, -2.59], ["Ga", 3.17, -0.01, -0.01], ["Ga", 1.58, 2.75, -0.01], ["Ga", -1.58, -0.91, 2.59], ["Ga", -1.58, 2.75, -0.01], ["Ga", 1.6, -2.75, -0.01], ["Ga", -3.18, -0.01, -0.01], ["Ga", -1.6, -0.92, -2.59], ["Ga", -1.6, -2.75, -0.01], ["N", 0.0, 0.0, -3.25]]}, "notes": {"on all the methods": ["These values are for this defect alone, spread at random, with no clusters or precipitates. The higher concentrations may be far more than the crystal can dissolve.", "A charged defect comes with free carriers or with other defects that balance its charge, and their own scattering is left out, as is any heat that carriers conduct. For a shallow dopant, the free carriers can scatter more than the dopant does.", "The charge's pull on the ions is included only within the supercell. In 16 tests in r²SCAN, carrying it on to 11 Å by Coulomb's law typically raised the added resistivity by about 10% (from −4 to +21%), so it's probably a little low here, unless other charges screen that pull. The rates at the lowest frequencies typically rose by half, and at most nearly threefold, while some others fell. In 56 more tests it moved the lowest resonance by over 10% in about a tenth, and at most by a factor of two.", "Spin–orbit coupling is left out.", "In r²SCAN, the added resistivity at 1e20 per cm³ changes by 1.3% without the finest mesh of wavevectors, by relaxation times, and by 6% if the second neighbours' own force constants come from the strain alone.", "The pure crystal's own force constants and scattering rates were calculated once beforehand, in 599 core-hours, which the runs below leave out.", "VASP prints its BRMIX warning once in a charged cell's first, rough run, since that starts from neutral atoms' density. That one is harmless."]}, "run_times": ["r²SCAN relaxation in VASP, 2 runs (72 to 192 atoms): 1,347 to 3,454 s each on 32 vCPUs (Intel Xeon).", "r²SCAN relaxation in VASP (72 atoms): 933 s on 16 vCPUs (AMD EPYC).", "r²SCAN force constants in VASP, 2 runs (72 atoms): 1,699 to 2,232 s each on 16 vCPUs (AMD EPYC).", "the change in the force constants, and the supercell's stability, 4 runs: 1 to 2 s each on 4 vCPUs (AMD EPYC, Intel Xeon).", "r²SCAN force constants in VASP, 3 runs (192 atoms): 2,779 to 3,584 s each on 32 vCPUs (AMD EPYC, Intel Xeon).", "the T-matrix, and the Boltzmann equation in phono3py, 3 runs: 164 to 201 s each on 16 vCPUs (Intel Xeon).", "the scattering's phase shifts, for any resonances, 3 runs: 45 to 69 s each on 16 vCPUs (AMD EPYC, Intel Xeon).", "HSE06 relaxation in VASP (72 atoms): 966 s on 32 vCPUs (AMD EPYC).", "HSE06 force constants in VASP, 3 runs (72 atoms): 1,239 to 2,812 s each on 32 vCPUs (AMD EPYC, Intel Xeon).", "PBEsol relaxation in VASP (72 atoms): 128 s on 16 vCPUs (AMD EPYC).", "PBEsol force constants in VASP (72 atoms): 936 s on 16 vCPUs (AMD EPYC)."]}